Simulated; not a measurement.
{"formula": "BaAuGe", "space_group": "P2_13", "property": "relaxed structure and formation energy", "method": {"name": "r²SCAN", "program": "our DFT code", "known_error": "On alloys and other crystals with few anions or none in our tests, it missed measured formation enthalpies by 0.05 eV per atom and volumes by 1.5% on average. Its competing phases and elements may have used any of our builds. Put on one zero, their energies agreed within 0.13 meV per atom in nine of ten, but about one magnetic run in fifty ended in another state."}, "notes": ["A learned potential took the relaxation's first steps, and DFT finished it. No distortion of lower symmetry was looked for, except any that an order of spins or orbitals brings, so the crystal may be unstable against one.", "The values with spin–orbit coupling rest on a further run, with no atom moved. All the others leave it out. In our tests on six compounds, our DFT code and VASP differed by 0.01 eV per atom on average in the coupling's effect on the formation energy.", "The hull is built from a list of measured and predicted phases of these elements, in the same method. Most of those were relaxed by a learned potential and then loosely by DFT, which in a few left the potential's cell as it was.", "In our tests the cohesive energies of 22 transition metals missed by 0.4 eV per atom on average, and a compound carries its elements' errors in proportion.", "The states at the Fermi level are averaged over about 0.1 eV.", "The formation energy is relative to bcc Ba, fcc Au and diamond Ge."], "structure": {"cell": {"a": 6.941}, "sites": [["Ba", "4a", 0.1092, 0.1092, 0.1092], ["Au", "4a", 0.4025, 0.4025, 0.4025], ["Ge", "4a", 0.8233, 0.8233, 0.8233]], "relaxed_in": "r²SCAN", "before_relaxation": {"source": "a calculated one from the Alexandria database", "space_group": "P2_13", "cell": {"a": 7.01}, "sites": [["Ba", "4a", 0.1074, 0.1074, 0.1074], ["Au", "4a", 0.4042, 0.4042, 0.4042], ["Ge", "4a", 0.8219, 0.8219, 0.8219]]}}, "values": {"formation_energy_eV_per_atom": -0.727, "energy_above_hull_meV_per_atom": 32, "cohesive_energy_eV_per_atom": 3.84, "band_gap_eV": 0.0, "states_at_fermi_level_per_eV_per_atom": 0.29, "unenhanced_sommerfeld_coefficient_mJ_per_K2_per_mol_of_atoms": 0.68, "density_g_per_cm3": 8.08, "volume_Å3_per_atom": 27.86, "magnetic_order": "none", "formation_energy_with_spin_orbit_eV_per_atom": -0.74, "band_gap_with_spin_orbit_eV": 0.0, "states_at_fermi_level_with_spin_orbit_per_eV_per_atom": 0.3, "dimensions_of_bonding": 3, "is_polar": false, "nearest_neighbours_Å": {"Au–Ge": 2.53, "Ba–Ge": 3.38}, "neighbours": {"Ba": "4 Ge (3 at 3.38 and 1 at 3.44 Å), 7 Au (1 at 3.53, 3 at 3.68 and 3 at 3.83 Å) and 6 Ba at 4.26 Å [3 more Ge at 4.24 Å]", "Au": "3 Ge at 2.53 Å and 7 Ba (1 at 3.53, 3 at 3.68 and 3 at 3.83 Å)", "Ge": "3 Au at 2.53 Å and 4 Ba (3 at 3.38 and 1 at 3.44 Å)"}, "lowest_mixture_of_other_formulas": [{"formula": "Ba2AuGe3", "space_group": "Fmmm", "share_of_atoms": 0.667, "formation_energy_eV_per_atom": -0.731, "structure_is_from": "OQMD"}, {"formula": "BaAu2", "space_group": "P6/mmm", "share_of_atoms": 0.333, "formation_energy_eV_per_atom": -0.816, "structure_is_from": "the Materials Project"}], "energy_above_that_mixture_meV_per_atom": 32}, "notes_on_the_results": {"notes": ["Another structure of this formula, one built by analogy with a form of BaAuSi, in space group P-6m2, lies 6 meV per atom above the crystal.", "No lower state came from starting with parallel or opposed spins.", "It has no gap, as the valence and conduction bands overlap, by at least 0.38 eV.", "With spin–orbit coupling it has no gap, as the valence and conduction bands overlap by at least 0.32 eV. Without it there is none, as they overlap by at least 0.38 eV. The two overlaps come from different k-points, so a change in them needn't all be the coupling's."]}, "run_times": {"relaxation_and_ground_state": ["The learned potential PET-MAD, first guess at the structure, which DFT may not use (12 atoms): 16 s on 4 vCPUs (AMD EPYC).", "Our DFT code, r²SCAN single point, 8 runs (12 atoms): from 10 s (5×5×5 k-mesh, light settings) to 23 s (250 k-points) on 4 vCPUs (AMD EPYC), summing to 2.2 min.", "Our DFT code, r²SCAN single point, 5 runs (spin-polarised, light settings): from 18 s (12 atoms, 5×5×5 k-mesh) to 45 s (24 atoms, 54 k-points) on 16 vCPUs (AMD EPYC), summing to 2.8 min.", "Our DFT code, r²SCAN relaxation (12 atoms, 108 k-points, 5 steps): 13 s on 16 vCPUs (AMD EPYC).", "Our DFT code, r²SCAN single point with band energies, 2 runs (12 atoms, 128 k-points): 15 s (bands at 58 k-points) and 29 s (bands at 163 k-points) on 16 vCPUs (AMD EPYC).", "Our DFT code, r²SCAN single point with band energies, 2 runs (12 atoms, 128 k-points): 22 s (bands at 12 k-points) and 26 s (bands at 10 k-points) on 4 vCPUs (AMD EPYC).", "Our DFT code, r²SCAN single point with density of states (12 atoms, 54 k-points, 432-point k-mesh for the density of states): 31 s on 4 vCPUs (AMD EPYC).", "Our DFT code, r²SCAN+SOC single point with density of states (12 atoms, 54 k-points, 432-point k-mesh for the density of states): 29 s on 16 vCPUs (AMD EPYC).", "Our DFT code, r²SCAN+SOC single point with band energies (12 atoms, 54 k-points, bands at 10 k-points): 17 s on 16 vCPUs (AMD EPYC).", "Together these used 87 vCPU-minutes."]}}